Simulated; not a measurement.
{"molecule": "Ru(CO)4(N2)", "what": "The cross section and rate for the ionisation of tetracarbonyl(dinitrogen)ruthenium by electrons, with its polarisability, in the gas", "formula": "C4N2O4Ru", "ligands": {"CO": "carbonyl", "N2": "dinitrogen"}, "about": "Each species is calculated as one molecule in vacuum, in its lowest form found. Molecules are chosen to fill series, and some have never been made.", "series": ["The ions of M(CO)4(N2), in the gas", "The ions of Ru(CO)4L (L neutral), in the gas", "The ions of Ru(CO)ₙ(N2), in the gas"], "method": {"structure": "The lowest form found of the neutral, a singlet, from starts that the learned potential OrbMol-v2 proposed. It was relaxed in ωB97X-D3(BJ), in PySCF.", "cross_section": "The binary-encounter-Bethe (BEB) model of Kim and Rudd (Phys. Rev. A 50, 3954), a formula with no fitted constant, on the binding and kinetic energies of Hartree–Fock orbitals from PySCF 2.15.1. Those are in def2-TZVP. The level with the largest share (99%) of the orbital that ωB97X-D3(BJ)'s ion lacks is moved to ωB97M-V's vertical ionisation energy, as is any that lies above that, and the others keep Hartree–Fock's energies, which are often too deep. The rates depend strongly on those levels, so they're rougher than the peak. It's the total over all the ions that a collision gives, but leaves out excitation followed by autoionisation. Orbitals of like energies are listed together. Atoms beyond Ne have that basis uncontracted, and SBKJC core potentials, after Huo and Kim (Chem. Phys. Lett. 319, 576). Ionisation from those cores is left out.", "on_G₀W₀'s_levels": "The same sum, on ωB97X-D3(BJ)'s orbitals in that basis, with their binding energies from PySCF's G₀W₀ (density-fitted, by analytic continuation), and with no level moved. Each estimates a band of the photoelectron spectrum, without spin–orbit coupling, though beyond about 20 eV a real band often breaks up into satellites. Levels that DFT puts deeper than 40 eV only keep DFT's energies, and are marked so. A level's make-up is Löwdin's, in the free atoms' orbitals.", "dipole_and_polarisability": "ωB97M-V without its VV10 term, in PySCF, with all electrons in x2c-TZVPPall and diffuse functions. The polarisability is the electronic part alone, from the dipole in small static fields."}, "checks_against_measurements": ["On 1 measured peak cross section of a transition metal's compound, BEB on Hartree–Fock's levels is off by 0.30 Å² (2.0%), but that is too few to judge. BEB on G₀W₀'s levels is off by 9.7%.", "The rates, and the cross sections away from the peak, aren't checked.", "On 23 measured first photoelectron bands of transition metals' compounds (mostly closed shells), G₀W₀ is off by a mean of 0.25 eV (2.6%) and at most 0.7 eV, which passes the limit of 5% that was set beforehand. Their deeper levels aren't checked.", "On 16 measured polarisabilities (of hydrides, halides, three metallocenes and OsO4), ωB97M-V is off by a mean of 0.31 Å³ (3.6%), which passes the limit of 6% that was set beforehand, as do its trends. It had no case like this one, so this counts as unchecked."], "vertical_ionisation_energy_eV": {"ωB97M-V": 8.22, "PBE0-D3(BJ)": 8.41, "r²SCAN-D4": 8.51, "B2GP-PLYP-D3(BJ)": 8.62}, "Hartree–Fock_orbitals_[binding_eV,kinetic_eV,electrons]": [[9.0, 52.0, 4, "moved to the ionisation energy"], [11.8, 62.8, 4], [17.1, 53.9, 10], [17.4, 54.3, 2], [17.8, 51.3, 6], [18.2, 50.4, 6], [18.6, 44.3, 4], [19.4, 55.9, 2], [21.9, 69.3, 6], [22.3, 67.0, 2], [23.9, 58.2, 2], [41.1, 77.7, 8], [41.6, 69.9, 2], [60.9, 59.5, 6], [88.3, 37.2, 2], [309.8, 436.2, 8], [428.2, 602.0, 4], [562.1, 794.4, 8]], "BEB_cross_section_Å²": {"10 eV": 0.546, "12 eV": 1.17, "15 eV": 2.27, "20 eV": 4.48, "30 eV": 9.9, "50 eV": 15.2, "70 eV": 17.1, "100 eV": 17.6, "200 eV": 15.1, "500 eV": 9.47, "1000 eV": 5.9}, "its_peak": {"eV": 94, "Å²": 17.6}, "BEB_rate_coefficient_for_Maxwellian_electrons_m³_per_s": {"kT = 2 eV": {"value": 6.1e-16, "with_the_methods'_highest_and_lowest_ionisation_energies": [4.8e-16, 6.1e-16]}, "kT = 3 eV": {"value": 3.6e-15, "with_the_methods'_highest_and_lowest_ionisation_energies": [3.1e-15, 3.6e-15]}, "kT = 5 eV": {"value": 2e-14, "with_the_methods'_highest_and_lowest_ionisation_energies": [1.8e-14, 2e-14]}, "kT = 10 eV": {"value": 1e-13, "with_the_methods'_highest_and_lowest_ionisation_energies": [9.8e-14, 1e-13]}}, "on_G₀W₀'s_levels": {"G₀W₀_levels_[binding_eV,kinetic_eV,electrons,make-up]": [[8.3, 54.2, 4, "48% Ru 4d"], [10.1, 62.8, 4, "76% Ru 4d"], [15.1, 56.5, 6, "41% O 2p, 21% C 2p"], [15.8, 53.9, 12, "56% O 2p, 27% C 2p"], [16.3, 51.8, 6, "49% O 2p, 31% C 2p"], [16.9, 57.8, 2, "37% N 2p, 21% N 2s"], [17.4, 46.1, 4, "84% N 2p"], [18.9, 68.5, 6, "48% O 2p, 21% C 2s"], [19.2, 65.3, 2, "37% O 2p, 22% C 2s"], [20.7, 58.0, 2, "37% N 2s, 37% N 2p"], [34.9, 78.8, 8, "57% O 2s"], [35.5, 71.1, 2, "68% N 2s, 28% N 2p"], [54.1, 60.0, 6, "98% Ru 4p", "DFT's"], [77.6, 37.4, 2, "93% Ru 4s", "DFT's"], [283.3, 435.4, 8, "99% C 1s", "DFT's"], [396.2, 601.2, 4, "100% N 1s", "DFT's"], [525.4, 793.7, 8, "100% O 1s", "DFT's"]], "BEB_cross_section_Å²": {"10 eV": 0.516, "12 eV": 1.4, "15 eV": 2.61, "20 eV": 6.08, "30 eV": 12.4, "50 eV": 18.3, "70 eV": 20.2, "100 eV": 20.5, "200 eV": 17.4, "500 eV": 10.8, "1000 eV": 6.69}, "its_peak": {"eV": 89, "Å²": 20.6}, "BEB_rate_coefficient_for_Maxwellian_electrons_m³_per_s": {"kT = 2 eV": 6.9e-16, "kT = 3 eV": 4.4e-15, "kT = 5 eV": 2.5e-14, "kT = 10 eV": 1.3e-13}, "agreement": "Its first level, at 8.25 eV, is within 1% of ωB97M-V's vertical ionisation energy without its spin–orbit shift. Its peak is 17% above that on Hartree–Fock's levels, and its rate at kT = 3 eV is 20% above theirs."}, "in_ωB97M-V": {"dipole_moment_D": 1.38, "mean_polarisability_Å³": 16.8}, "atoms_in_ωB97X-D3(BJ)_Å": "Ru 0.000 0.000 0.000; C -0.506 1.319 1.350; O -0.766 2.087 2.149; C 0.731 0.595 -1.711; O 1.189 0.942 -2.694; C -0.195 -1.907 0.374; O -0.274 -3.020 0.606; C 1.738 -0.051 0.716; O 2.789 -0.082 1.148; N -1.916 0.052 -0.790; N -2.926 0.078 -1.207", "run_times": ["ωB97X-D3(BJ) relaxations of a neutral species, with its vibrations, and its single points in four functionals and with spin–orbit coupling, and its ions at that structure, its Hartree–Fock orbitals and its dipole in small fields, in PySCF (11 atoms): 2,092 s on 8 vCPUs (AMD EPYC).", "ωB97X-D3(BJ) single points of a neutral and its cation, with the neutral's Hartree–Fock orbitals and G0W0 levels, in PySCF (11 atoms): 220 s on 8 vCPUs (AMD EPYC)."]}